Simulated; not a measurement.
{"formula": "BaCuAsS4", "space_group": "I-4", "property": "lattice thermal conductivity", "of": {"temperature_K": 600}, "method": {"name": "the phonons' Boltzmann equation with three-phonon, four-phonon and isotope scattering, and wave-like tunnelling between branches, on forces from r²SCAN+rVV10", "program": "The DFT code, phono3py 4.13 and FourPhonon 1.3, with our own scripts for the force constants", "known_error": "In our tests near 300 K, some in PBEsol, crystals that were too anharmonic for this method or had imaginary modes came out at 0.3 to 4 times the measured value."}, "notes": ["The crystal is taken as perfectly ordered, and any mixing of its elements on one kind of site, as in a solid solution, would usually lower the conductivity, and greatly if their masses differ widely.", "Wavevectors q are in the reciprocal axes of the conventional cell.", "The remaining notes are on the crystal's structure and ground state.", "r²SCAN+rVV10 puts Cu's and Ag's filled d levels too high, so such a compound's gap is typically 0.6 to 1.1 eV too narrow, and can close."], "caution": "Some of these results are doubtful; see the notes after them.", "structure": {"cell": {"a": 6.86, "c": 7.837}, "sites": [["Ba", "2a", 0, 0, 0], ["Cu", "2b", 0, 0, 0.5], ["As", "2c", 0, 0.5, 0.25], ["S", "8g", 0.1514, 0.2479, 0.3664]], "relaxed_in": "r²SCAN+rVV10", "starting_structure": "a calculated one from the Alexandria database"}, "values": {"conductivity_W_per_m_K": null}, "ground_state": {"method": "r²SCAN+rVV10", "program": "dft", "energy_above_hull_meV_per_atom": 115, "magnetic_order": "none"}, "notes_on_the_results": {"notes": ["The conductivity isn't settled, since at 600 K the calculated widths of its phonons are on average 18.1% of their frequencies, counting none as over 100%, and we trust this perturbation theory only up to 8%. The fitted force constants give no imaginary phonon.", "The solution itself came to 0.43 W/(m K), as a mean over directions. That and the figures below may be far off, and count as no values. In our tests, crystals that were too anharmonic mostly came out at 0.4 to 0.9 times their measured conductivities, but CuI at 4 times. The force constants were fitted to the forces in 206 randomly displaced supercells, with Born charges found by perturbation theory with r²SCAN.", "By direction, the solution came to 0.49 W/(m K) in the plane of a and b, and 0.31 along c.", "The heat capacity is 1.54 MJ/(m³ K). In displacements as large as classical thermal motion's, the cubic forces are 29% of the harmonic ones. The strongest bonds set that figure, which says little of a loosely held atom. Over all the modes, most of which carry little heat, the phonons' widths are on average 18.1% of their frequencies. Four-phonon collisions make 26% of the scattering of those that carry the heat.", "Half of the heat is carried by phonons below 28 cm⁻¹, and nine tenths below 81, in a spectrum that reaches 399 and whose widest gap runs from 174 to 244. Half is carried by free paths of over 5.2 nm, in modes that hold 0.70% of the heat capacity. Half is carried by phonons that are faster than 1.7 km/s, and half by those that live longer than 2.5 ps. These medians follow whichever modes still carry the heat, so more scattering can raise them.", "By frequency, in steps of 20 cm⁻¹ from zero, the shares of the heat are 28, 42, 14, 5, 3, 0, 1 and 2%, with 4% above 160. By branch, counted from the lowest at each wavevector, the first 6 carry 30, 34, 21, 2, 1 and 3%, and the other 15 together 9%.", "These are the 8 modes with the largest shares of the heat on this mesh of 1,458 wavevectors, each with its number of equivalent wavevectors, its frequency, speed and lifetime, and their joint share: branch 3 at q = (1/9, 0, 0), ×4, 21 cm⁻¹, 3.8 km/s, 4.4 ps, 3.6%; branch 3 at q = (1/9, 0, 1/9), ×8, 27 cm⁻¹, 3.6 km/s, 2.9 ps, 3.5%; branch 2 at q = (1/9, 1/9, 1/9), ×8, 20 cm⁻¹, 2.2 km/s, 8.7 ps, 3.4%; branch 1 at q = (1/9, 0, 1/9), ×8, 11 cm⁻¹, 1.5 km/s, 16 ps, 3.4%; branch 2 at q = (1/9, 1/9, 0), ×4, 18 cm⁻¹, 2.2 km/s, 12 ps, 2.9%; branch 1 at q = (1/9, 0, 0), ×4, 11 cm⁻¹, 1.9 km/s, 11 ps, 2.4%; branch 2 at q = (1/9, 0, 1/9), ×8, 15 cm⁻¹, 2.1 km/s, 5.6 ps, 2.3%; branch 3 at q = (0, 0, 1/9), ×2, 15 cm⁻¹, 3.0 km/s, 10 ps, 2.2%. The modes nearest Γ also stand for the longer waves that the mesh misses, so their shares, and those of the lowest frequencies, depend on the mesh. The four-phonon rates are sampled at random, so the lifetime and share of a mode that is scattered mostly that way can be far off.", "It would be 19% higher without four-phonon scattering, the same with one isotope of each element, and the same by relaxation times, which treat every collision as resisting the flow. Tunnelling between modes gives 52% of it, or 0.22 W/(m K), which is left out of the shares of the heat above. Our own correction for the longest sound waves, which phono3py's mesh samples poorly, gives 6% of the conductivity. In grains of 100 nm, whose walls scatter every phonon, it is 0.41 W/(m K), or 95% as much. That includes 0.22 W/(m K) of tunnelling, which was calculated again with the walls' scattering added to the modes' widths. Of the heat in those grains, tunnelling aside, half is carried below 31 cm⁻¹ and nine tenths below 83, and the lowest three branches carry 84%. With tunnelling, the conductivity within such a grain is 0.47 W/(m K) along a, 0.47 along b and 0.29 along c. Tunnelling isn't calculated again for the mean values without four-phonon scattering and with one isotope of each element, but is held at 0.22 W/(m K).", "By the fitted force constants, the lowest optical mode at Γ is 62 cm⁻¹, with 70% of its kinetic energy on S, 16% on Ba and 10% on Cu; and the lowest mode of the waves that double the cell, at q = (1/2, 0, 1/2), is 35 cm⁻¹, with 37% of its kinetic energy on S, 31% on Ba, 18% on As and 14% on Cu. Under 40 cm⁻¹ the fit can be off by tens of cm⁻¹, and can hide a weak instability. A mode can be low because its atoms are heavy, so these shares needn't show which atom is held most loosely.", "At 600 K its phonons are strongly damped. Heat then also shifts their frequencies, which is left out, and can change the value by a third or more.", "A separate calculation of its harmonic spectrum, by frozen waves, found no imaginary mode at its own wavevectors."]}, "run_times": {"this_property": ["Drawing of randomly displaced supercells: 2 s on 4 vCPUs (Intel Xeon).", "r²SCAN+rVV10 single point, 162 runs: from 5 s (21 atoms, 18 k-points) to 35 s (28 atoms, 12 k-points) on 16 vCPUs, summing to 26 min.", "r²SCAN+rVV10 single point, 48 runs: from 7 s (21 atoms, 12 k-points) to 18 s (28 atoms, 2×2×2 k-mesh) on 4 vCPUs (AMD EPYC), summing to 12 min.", "r²SCAN DFPT permittivity and Born charges with their ground state (7 atoms, 5×5×5 k-mesh, further k-points of its own for the field's response): 11 s on 16 vCPUs (AMD EPYC).", "phono3py and FourPhonon, phonon Boltzmann transport with three-phonon scattering and randomly sampled four-phonon processes, after a fit of force constants to given forces (7 atoms, 1,458 three-phonon q-points): 3.3 min on 16 vCPUs (Intel Xeon).", "Together these used 8.6 vCPU-hours."]}}